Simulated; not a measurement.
{"material": "YIn₃ on AlGaAs₂(110)", "family": "metallic compounds on III–V and II–VI semiconductors", "design": {"semiconductor": "AlGaAs2", "face": "(110)", "contact": "YIn3"}, "name": "YIn₃ on AlGaAs₂(110)", "semiconductor": "AlGaAs2", "semiconductor_face": "(110)", "contact": "YIn3", "contact_structure": "relaxed from COD 1539399", "contact_space_group": "Pm-3m", "spin": "none, so any magnetic order is left out", "terminating_element": null, "segregated_element": null, "method": "Periodic cells of alternating semiconductor and contact, each with two interfaces and its own orientation of the contact, which takes the strain. The learned potential PET-MAD chose each cell's endings and arrangement. Our DFT code then relaxed all but the semiconductor's middle in r²SCAN (PAW, 480 eV). A barrier joins r²SCAN's Fermi level to the bulk's HSE06 band edges through the electrostatic potential in that middle, with spin–orbit coupling in the valence edge. It and the interface energy are means of the cell's two interfaces. The interface energy is against the bulk semiconductor and the strained contact, whose strain energy is the learned potential's, at the chemical potentials given, which are in the middle of any range that is left free, and against the pure element for any added atoms. That with no reservoir has each cell at the potentials that favour it least, of those that the two crystals allow with the difference between the two mixed elements held as given. A relaxation has settled once its forces are under 0.12 eV/Å and the next step promises under 0.03 eV, or once they are under 0.35 eV/Å and two steps have gained under 0.03 eV.", "check_against_measurements": {"summary": "This method failed its comparison with measurements on such contacts. Against 47 published barriers of cleanly laid contacts on III–V crystals, nearly all pure metals and two on an antimony-covered face, it was 0.30 eV off (root mean square), and 0.19 eV too low on average. The difference between two contacts on one crystal was 0.22 eV off, which is worse than the 0.17 eV of predicting none, though the difference between two semiconductors under one metal did beat that. These compounds, the ordered alloys and interface energies are unchecked. So these values are this method's, and aren't known to be a real contact's.", "properties": {}}, "notes": ["with one cell, the barrier is that of the arrangement found, and another search could give a different one", "arsenic's chemical potential is against its layers as r²SCAN relaxed them, which lie much further apart than in grey arsenic", "every interface is clean and at 0 K; the search lets the outer 3 to 4 Å of each crystal mix, which for a reactive metal can take up most or all of the contact, as that may be only 11 Å thick", "the search is short and can miss the lowest arrangement, and the barriers have no image lowering or band bending", "the k-mesh is shifted to leave out the zone's centre, so states at a band's very edge aren't sampled; a negative barrier means that the Fermi level lies in the band, and its size is rough", "VASP supplied the band edges' small steps from the k-mesh to the true extrema, and the spin–orbit shift", "the two mixed elements' chemical potentials differ as the energies of formation of AlAs and GaAs do, or as nearly as the contact allows", "AlGaAs₂ is an ordered crystal, which stands for the alloy with equal parts", "a parent compound's calculated gap is 0.2 to 0.4 eV too narrow, so this crystal's is probably narrower than the real alloy's"], "electron_barrier_eV": 0.88, "hole_barrier_eV": 0.86, "hse06_band_gap_eV": 1.74, "interface_energy_J_per_m2": 0.53, "interface_energy_with_no_reservoir_J_per_m2": 1.03, "values_are": "means over the cells", "cells_without_a_result": 0, "barrier_standard_error_eV": 0.14, "barrier_standard_error_is": "from the 0.14 eV by which such a contact's cells usually scatter", "chemical_potentials_against_the_elements_eV": {"Al": -0.79, "Ga": -0.45, "As": -0.45, "Y": -1.08, "In": -0.36}, "cells": [{"contact_face": "(110)", "contact_strains_percent": [0.5, 0.3], "area_angstrom2": 91.0, "formula": "Al26As56Ga27In39Y17", "electron_barrier_eV": 0.88, "hole_barrier_eV": 0.86, "interface_energy_J_per_m2": 0.53, "rough_electron_barriers_at_the_semiconductors_upper_and_lower_faces_from_the_field_in_its_middle_eV": [0.96, 0.8], "k_mesh": [4, 2, 1], "largest_force_eV_per_angstrom": 0.059, "relaxation_settled": true, "thickest_mixed_layer_angstrom": 1.0, "contact_atoms": 56, "contact_atoms_over_3.6_angstrom_from_the_semiconductors": 37, "structure_from_the_learned_potential": {"lattice_angstrom": [[8.029, 0.0, 0.0], [0.0, 11.333, 0.0], [-1.961, 2.532, 43.151]], "species": ["In", "In", "In", "Y", "Y", "Y", "In", "In", "In", "In", "In", "In", "Y", "In", "In", "Y", "As", "Y", "Y", "In", "As", "As", "As", "Al", "Al", "As", "As", "As", "Ga", "As", "Ga", "Ga", "Ga", "Al", "Al", "Al", "Al", "As", "As", "As", "As", "Ga", "As", "Ga", "As", "Ga", "As", "Ga", "As", "Al", "Al", "Al", "Al", "As", "As", "As", "As", "Ga", "As", "Ga", "As", "Ga", "As", "Ga", "As", "Al", "Al", "Al", "Al", "As", "As", "As", "As", "Ga", "As", "Ga", "As", "Ga", "As", "Ga", "As", "Al", "Al", "Al", "Al", "As", "As", "As", "As", "Ga", "As", "Ga", "As", "Ga", "As", "Ga", "As", "As", "As", "As", "As", "Al", "Al", "Al", "Al", "Ga", "Ga", "Ga", "As", "As", "Ga", "As", "As", "Al", "As", "As", "Al", "As", "Al", "As", "Al", "Ga", "As", "As", "As", "Ga", "Ga", "As", "Y", "In", "In", "Y", "Y", "Y", "In", "In", "In", "In", "In", "In", "In", "Y", "Y", "Y", "In", "In", "In", "In", "In", "In", "In", "In", "In", "In", "In", "In", "Y", "Y", "Y", "In", "In", "In", "In", "In", "In"], "cartesian_positions_angstrom": [[0.239, 2.316, -17.296], [3.016, 9.827, -17.152], [5.618, 6.106, -17.142], [2.928, 4.137, -17.269], [5.626, 0.454, -17.189], [0.256, 7.961, -17.254], [2.995, 7.014, -15.814], [0.291, 5.05, -15.718], [0.422, 10.76, -15.67], [5.447, 3.286, -15.569], [5.568, 9.078, -15.524], [2.82, 1.344, -15.443], [7.999, 2.199, -14.172], [0.096, 8.343, -13.916], [5.277, 0.609, -13.789], [5.89, 6.032, -13.817], [3.994, 8.267, -13.388], [1.969, 6.09, -12.887], [2.415, 10.534, -12.644], [2.4, 2.561, -12.382], [7.519, 10.631, -12.357], [7.881, 4.314, -12.127], [4.171, 4.485, -12.069], [5.906, 2.751, -11.988], [5.442, 9.31, -11.64], [1.941, 7.272, -10.248], [5.976, 7.268, -10.152], [2.174, 1.212, -10.07], [7.988, 5.751, -10.045], [5.998, 1.471, -9.901], [4.235, 11.08, -10.062], [8.0, 11.39, -10.004], [3.961, 5.833, -9.979], [2.045, 2.789, -8.079], [1.992, 8.472, -8.069], [6.028, 8.488, -8.013], [6.014, 2.907, -7.961], [0.028, 4.254, -8.072], [3.995, 4.29, -8.054], [8.029, 9.904, -8.048], [4.017, 9.853, -7.965], [8.029, 0.0, -6.022], [6.022, 7.089, -6.022], [8.029, 5.667, -6.022], [6.022, 1.422, -6.022], [4.015, 0.0, -6.022], [2.007, 7.089, -6.022], [4.015, 5.667, -6.022], [2.007, 1.422, -6.022], [6.022, 8.5, -4.015], [6.022, 2.833, -4.015], [2.007, 8.5, -4.015], [2.007, 2.833, -4.015], [8.029, 9.911, -4.015], [8.029, 4.245, -4.015], [4.015, 9.911, -4.015], [4.015, 4.245, -4.015], [8.029, 0.0, -2.007], [6.022, 7.089, -2.007], [8.029, 5.667, -2.007], [6.022, 1.422, -2.007], [4.015, 0.0, -2.007], [2.007, 7.089, -2.007], [4.015, 5.667, -2.007], [2.007, 1.422, -2.007], [6.022, 8.5, 0.0], [6.022, 2.833, 0.0], [2.007, 8.5, 0.0], [2.007, 2.833, 0.0], [8.029, 9.911, 0.0], [8.029, 4.245, 0.0], [4.015, 9.911, 0.0], [4.015, 4.245, 0.0], [8.029, 0.0, 2.007], [6.022, 7.089, 2.007], [8.029, 5.667, 2.007], [6.022, 1.422, 2.007], [4.015, 0.0, 2.007], [2.007, 7.089, 2.007], [4.015, 5.667, 2.007], [2.007, 1.422, 2.007], [6.022, 8.5, 4.015], [6.022, 2.833, 4.015], [2.007, 8.5, 4.015], [2.007, 2.833, 4.015], [8.029, 9.911, 4.015], [8.029, 4.245, 4.015], [4.015, 9.911, 4.015], [4.015, 4.245, 4.015], [8.029, 0.0, 6.022], [6.022, 7.089, 6.022], [8.029, 5.667, 6.022], [6.022, 1.422, 6.022], [4.015, 0.0, 6.022], [2.007, 7.089, 6.022], [4.015, 5.667, 6.022], [2.007, 1.422, 6.022], [8.01, 4.21, 8.008], [4.012, 4.211, 8.017], [4.021, 9.929, 8.037], [8.026, 9.935, 8.064], [6.026, 8.527, 8.005], [2.007, 8.528, 8.004], [1.994, 2.812, 8.033], [6.013, 2.788, 8.083], [8.016, 5.675, 9.963], [4.044, 5.683, 9.971], [4.015, 11.339, 10.064], [2.001, 7.055, 9.955], [6.026, 7.106, 9.992], [7.991, 11.321, 10.123], [1.991, 1.392, 10.043], [6.014, 1.437, 10.19], [1.945, 8.538, 11.867], [0.048, 4.242, 11.953], [4.084, 4.295, 11.972], [2.106, 2.895, 11.95], [3.946, 9.919, 12.062], [5.95, 8.473, 12.012], [7.966, 9.937, 12.21], [6.058, 2.848, 12.256], [0.089, 5.562, 13.982], [2.123, 7.15, 13.933], [2.25, 1.732, 14.048], [5.911, 7.087, 14.093], [3.949, 5.395, 14.168], [3.112, 10.787, 14.301], [6.297, 2.291, 14.707], [7.975, 8.893, 14.864], [5.765, 11.06, 15.605], [3.682, 3.033, 15.917], [3.815, 8.511, 16.029], [0.644, 1.072, 16.152], [6.294, 4.858, 16.178], [1.111, 6.305, 16.447], [1.106, 9.555, 17.757], [3.595, 11.464, 17.758], [6.413, 7.687, 17.802], [3.743, 5.812, 17.848], [0.912, 3.727, 17.896], [6.225, 2.036, 17.942], [6.385, 10.496, 19.297], [3.624, 2.977, 19.41], [1.036, 6.695, 19.494], [3.672, 8.668, 19.364], [1.018, 0.985, 19.426], [6.353, 4.852, 19.448], [6.335, 7.685, 21.0], [0.972, 3.856, 21.066], [3.691, 11.429, 20.996], [1.01, 9.552, 20.999], [3.683, 5.788, 21.068], [6.312, 1.968, 21.076], [6.354, 10.487, 22.616], [0.986, 6.712, 22.678], [3.67, 2.948, 22.684], [3.676, 8.611, 22.671], [6.345, 4.832, 22.664], [1.006, 1.044, 22.654], [3.652, 5.798, 24.326], [6.34, 1.973, 24.311], [0.993, 9.556, 24.218], [6.333, 7.672, 24.279], [0.968, 3.835, 24.333], [3.655, 11.442, 24.298]]}, "structure_relaxed_in_r2scan": {"lattice_angstrom": [[8.029, 0.0, 0.0], [0.0, 11.333, 0.0], [-1.95, 2.573, 43.228]], "species": ["In", "In", "In", "Y", "Y", "Y", "In", "In", "In", "In", "In", "In", "Y", "In", "In", "Y", "As", "Y", "Y", "In", "As", "As", "As", "Al", "Al", "As", "As", "As", "Ga", "As", "Ga", "Ga", "Ga", "Al", "Al", "Al", "Al", "As", "As", "As", "As", "Ga", "As", "Ga", "As", "Ga", "As", "Ga", "As", "Al", "Al", "Al", "Al", "As", "As", "As", "As", "Ga", "As", "Ga", "As", "Ga", "As", "Ga", "As", "Al", "Al", "Al", "Al", "As", "As", "As", "As", "Ga", "As", "Ga", "As", "Ga", "As", "Ga", "As", "Al", "Al", "Al", "Al", "As", "As", "As", "As", "Ga", "As", "Ga", "As", "Ga", "As", "Ga", "As", "As", "As", "As", "As", "Al", "Al", "Al", "Al", "Ga", "Ga", "Ga", "As", "As", "Ga", "As", "As", "Al", "As", "As", "Al", "As", "Al", "As", "Al", "Ga", "As", "As", "As", "Ga", "Ga", "As", "Y", "In", "In", "Y", "Y", "Y", "In", "In", "In", "In", "In", "In", "In", "Y", "Y", "Y", "In", "In", "In", "In", "In", "In", "In", "In", "In", "In", "In", "In", "Y", "Y", "Y", "In", "In", "In", "In", "In", "In"], "cartesian_positions_angstrom": [[0.226, 2.277, -17.328], [3.005, 9.787, -17.224], [5.608, 6.112, -17.195], [2.92, 4.082, -17.304], [5.63, 0.406, -17.209], [0.265, 7.944, -17.266], [2.989, 6.982, -15.806], [0.27, 5.027, -15.736], [0.464, 10.741, -15.668], [5.507, 3.294, -15.635], [5.558, 9.066, -15.523], [2.813, 1.353, -15.452], [8.011, 2.184, -14.184], [0.082, 8.337, -13.971], [5.261, 0.669, -13.831], [5.873, 6.03, -13.868], [4.012, 8.275, -13.361], [1.957, 6.096, -12.936], [2.396, 10.544, -12.688], [2.355, 2.581, -12.364], [7.519, 10.58, -12.352], [7.846, 4.363, -12.098], [4.142, 4.496, -12.045], [5.895, 2.801, -11.992], [5.452, 9.294, -11.621], [1.938, 7.265, -10.234], [5.978, 7.276, -10.118], [2.168, 1.232, -10.042], [7.996, 5.759, -10.022], [6.004, 1.481, -9.924], [4.228, 11.092, -10.08], [8.007, 11.392, -10.018], [3.954, 5.841, -9.973], [2.04, 2.801, -8.069], [1.991, 8.475, -8.073], [6.024, 8.502, -8.004], [6.013, 2.903, -7.977], [0.022, 4.262, -8.053], [3.997, 4.297, -8.048], [8.028, 9.916, -8.041], [4.012, 9.869, -7.964], [8.029, 0.0, -6.022], [6.022, 7.089, -6.022], [8.029, 5.667, -6.022], [6.022, 1.422, -6.022], [4.015, 0.0, -6.022], [2.007, 7.089, -6.022], [4.015, 5.667, -6.022], [2.007, 1.422, -6.022], [6.022, 8.5, -4.015], [6.022, 2.833, -4.015], [2.007, 8.5, -4.015], [2.007, 2.833, -4.015], [8.029, 9.911, -4.015], [8.029, 4.245, -4.015], [4.015, 9.911, -4.015], [4.015, 4.245, -4.015], [8.029, 0.0, -2.007], [6.022, 7.089, -2.007], [8.029, 5.667, -2.007], [6.022, 1.422, -2.007], [4.015, 0.0, -2.007], [2.007, 7.089, -2.007], [4.015, 5.667, -2.007], [2.007, 1.422, -2.007], [6.022, 8.5, 0.0], [6.022, 2.833, 0.0], [2.007, 8.5, 0.0], [2.007, 2.833, 0.0], [8.029, 9.911, 0.0], [8.029, 4.245, 0.0], [4.015, 9.911, 0.0], [4.015, 4.245, 0.0], [8.029, 0.0, 2.007], [6.022, 7.089, 2.007], [8.029, 5.667, 2.007], [6.022, 1.422, 2.007], [4.015, 0.0, 2.007], [2.007, 7.089, 2.007], [4.015, 5.667, 2.007], [2.007, 1.422, 2.007], [6.022, 8.5, 4.015], [6.022, 2.833, 4.015], [2.007, 8.5, 4.015], [2.007, 2.833, 4.015], [8.029, 9.911, 4.015], [8.029, 4.245, 4.015], [4.015, 9.911, 4.015], [4.015, 4.245, 4.015], [8.029, 0.0, 6.022], [6.022, 7.089, 6.022], [8.029, 5.667, 6.022], [6.022, 1.422, 6.022], [4.015, 0.0, 6.022], [2.007, 7.089, 6.022], [4.015, 5.667, 6.022], [2.007, 1.422, 6.022], [8.016, 4.221, 8.004], [4.015, 4.218, 8.013], [4.022, 9.935, 8.024], [8.03, 9.94, 8.056], [6.029, 8.528, 8.006], [2.008, 8.527, 8.009], [1.996, 2.817, 8.035], [6.02, 2.798, 8.079], [8.021, 5.669, 9.973], [4.043, 5.687, 9.973], [4.019, 11.348, 10.045], [2.005, 7.053, 9.956], [6.03, 7.093, 9.979], [7.998, 11.318, 10.118], [1.991, 1.395, 10.038], [6.022, 1.439, 10.168], [1.962, 8.548, 11.868], [0.048, 4.244, 11.962], [4.084, 4.288, 11.962], [2.104, 2.89, 11.967], [3.976, 9.922, 12.006], [5.973, 8.476, 11.985], [7.98, 9.938, 12.191], [6.059, 2.846, 12.248], [0.062, 5.605, 13.978], [2.12, 7.148, 13.92], [2.243, 1.681, 14.046], [5.881, 7.1, 14.058], [3.947, 5.405, 14.16], [3.219, 10.79, 14.26], [6.275, 2.279, 14.695], [7.924, 8.902, 14.859], [5.824, 11.056, 15.694], [3.695, 3.002, 15.894], [3.77, 8.572, 16.068], [0.639, 1.122, 16.189], [6.284, 4.836, 16.196], [1.067, 6.325, 16.453], [1.093, 9.608, 17.734], [3.591, 11.468, 17.755], [6.381, 7.73, 17.77], [3.745, 5.823, 17.826], [0.906, 3.75, 17.897], [6.234, 2.012, 17.956], [6.394, 10.494, 19.338], [3.618, 2.973, 19.393], [1.012, 6.706, 19.487], [3.653, 8.672, 19.378], [1.022, 0.986, 19.463], [6.332, 4.861, 19.454], [6.327, 7.656, 21.017], [0.979, 3.869, 21.078], [3.688, 11.432, 21.015], [1.026, 9.538, 21.044], [3.673, 5.772, 21.077], [6.32, 1.99, 21.069], [6.343, 10.5, 22.658], [1.02, 6.714, 22.721], [3.66, 2.941, 22.7], [3.698, 8.605, 22.705], [6.346, 4.829, 22.693], [1.0, 1.022, 22.67], [3.656, 5.776, 24.365], [6.347, 1.976, 24.349], [1.003, 9.55, 24.266], [6.36, 7.663, 24.326], [0.976, 3.839, 24.357], [3.674, 11.447, 24.318]]}}], "notes_on_the_results": {"notes": ["the search could add or remove atoms at the chemical potentials given, as if from a reservoir, and the interface energy includes what that gained; had the two crystals been their only source, with pure elements left over or the alloy's proportions shifted, the same cells would give 1.03 J/m², or less if those elements reacted in turn"]}, "run_times": ["structure search with the learned potential PET-MAD, 2 runs (124 to 165 atoms): 495 to 568 s each on 16 vCPUs (AMD EPYC).", "r²SCAN relaxation in our DFT code (165 atoms): 169 s on 16 vCPUs (AMD EPYC).", "r²SCAN single point in our DFT code (165 atoms): 380 s on 60 vCPUs (Intel Xeon)."]}